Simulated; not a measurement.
{"formula": "ZnInAlTe3Se", "space_group": "P1", "property": "Pockels effect", "method": {"name": "r²SCAN perturbation theory for χ⁽²⁾, the Raman tensors and the Born charges, and r²SCAN+rVV10 finite displacements for the vibrations at Γ, in a clamped cell at 0 K and at low optical frequency", "program": "The DFT code, with our own scripts for combining those by Veithen, Gonze and Ghosez's formula", "known_error": "In our tests on ten bulk crystals with gaps over 1.5 eV in r²SCAN, a main entry was typically 16% from the measured one and 0.6 to 1.3 times it, but three or four times off against films of AlN and GaN, and other entries were rougher."}, "notes": ["r is in Voigt's notation, with x along a, y along b and z normal to both. Symmetry gives the entries that aren't listed, and all change sign in the inverted crystal.", "Each largest value is over all polarisations of the light and directions of the field. The field's sense, which isn't given, is the one that makes r positive, and its parts' signs follow that.", "A field E changes the refractive index n by −n³rE/2.", "The electrons' and the ions' parts are given for the six largest entries only.", "The values leave out spin–orbit coupling.", "The remaining notes are on the crystal's structure and ground state.", "The gap in r²SCAN+rVV10 is typically 20 to 30% too narrow, by our tests.", "With spin–orbit coupling a gap in r²SCAN+rVV10 is usually too narrow, so it needn't be nearer the real one than the gap without."], "values": {"largest_r_pm_per_V": 6.3, "largest_n3r_pm_per_V": 144, "largest_n3r_over_the_permittivity_along_the_field_pm_per_V": 13.3, "of_the_largest_r": {"light_polarised": "at θ = 64° from z and φ = 130° from x", "field": "at θ = 38° from z and φ = 128° from x", "electrons_part_pm_per_V": 5.12, "ions_part_pm_per_V": 1.18, "clamped_permittivity_along_the_field": 10.8, "vibrations_that_give_most": [{"frequency_cm-1": 92, "part_pm_per_V": 1.34, "kinetic_energy": "48% on Te, 23% on Se and 21% on In"}, {"frequency_cm-1": 168, "part_pm_per_V": -0.74, "kinetic_energy": "52% on Te and 43% on In"}]}, "r_pm_per_V": {"r63": 5.02, "r41": 4.07, "r52": 4.02, "r23": -1.34, "r42": -0.89, "r43": -0.7, "r32": -0.57, "r51": 0.53, "r22": -0.49, "r12": -0.23, "r11": 0.13, "r53": -0.12, "r61": -0.11, "r13": -0.06, "r33": 0.06, "r62": 0.05, "r21": 0.03, "r31": 0.01}, "electrons_parts_pm_per_V": {"r63": 3.84, "r41": 3.96, "r52": 3.88, "r23": -0.81, "r42": -0.98, "r43": -0.46}, "ions_parts_pm_per_V": {"r63": 1.18, "r41": 0.11, "r52": 0.14, "r23": -0.53, "r42": 0.09, "r43": -0.24}, "refractive_indices_for_light_polarised": {"at θ = 57° from z and φ = −131° from x": 2.722, "at θ = 33° from z and φ = 44° from x": 2.786, "at θ = 88° from z and φ = 137° from x": 2.849}}, "structure": {"cell": {"a": 5.923, "b": 5.919, "c": 7.312, "alpha": 66.11, "beta": 66.42, "gamma": 89.5}, "sites": [["Zn", "1a", 0, 0, 0], ["In", "1a", 0.7546, 0.2362, 0.4863], ["Al", "1a", 0.5191, 0.4771, 0.0029], ["Te", "1a", 0.1608, 0.6351, 0.2533], ["Te", "1a", 0.3626, 0.401, 0.7401], ["Te", "1a", 0.9152, 0.8378, 0.7411], ["Se", "1a", 0.6182, 0.1055, 0.2369]], "relaxed_in": "r²SCAN+rVV10", "starting_structure": "a calculated one from the Open Quantum Materials Database"}, "ground_state": {"method": "r²SCAN+rVV10", "program": "dft", "energy_above_hull_meV_per_atom": 32, "magnetic_order": "none"}, "notes_on_the_results": {"notes": ["The electrons' response keeps r²SCAN's own gap, which is about 1.6 eV on its k-mesh, though a mesh can miss the band edges. The cell is clamped, as above its acoustic resonances, so the part that a piezoelectric strain adds is left out.", "The product n³r is largest for about the same light and field as r.", "The ratio of n³r to the clamped permittivity along the field is largest for about the same light and field as r."]}, "run_times": {"this_property": ["r²SCAN DFPT Raman tensors and χ⁽²⁾ with their ground state (7 atoms, 4×4×4 k-mesh, 448-point k-mesh for the density and further k-points of its own for the field's response): 14 min on 16 vCPUs (Intel Xeon).", "r²SCAN+rVV10 finite-difference Γ-point phonons with their ground state (7 atoms, 96 k-points): 3.6 min on 16 vCPUs (Intel Xeon).", "r²SCAN DFPT permittivity and Born charges with their ground state (7 atoms, 96 k-points, 245-point k-mesh for the density and further k-points of its own for the field's response): 3.6 min on 16 vCPUs (Intel Xeon).", "Together these used 5.8 vCPU-hours."]}}